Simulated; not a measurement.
{"formula": "Ca3AgAu", "space_group": "Pm", "property": "electric field gradients and quadrupole couplings", "method": {"name": "r²SCAN", "program": "dft", "known_error": "These runs use's own PAW data, which differ from the ground state's."}, "notes": ["The gradients are for atoms at rest. Vzz is the tensor's principal value of largest size. A coupling is the size of eQVzz/h, for the isotope's tabulated quadrupole moment Q (Stone, IAEA, INDC(NDS)-0833, 2021). A site's number counts its element's sites in the structure's order.", "Spin–orbit coupling is left out, which can move the gradients at and beside Au. In our tests it moved some heavy elements' by next to nothing, and Bi's in Bi₂Se₃ by over half."], "caution": "Some of these results are doubtful; see the notes after them.", "structure": {"cell": {"a": 7.97, "b": 4.202, "c": 9.254, "beta": 103.65}, "sites": [["Ca", "1a", 0, 0, 0], ["Ca", "1a", 0.0344, 0, 0.5177], ["Ca", "1a", 0.4092, 0, 0.8259], ["Ca", "1a", 0.5925, 0, 0.2224], ["Ca", "1b", 0.2628, 0.5, 0.3174], ["Ca", "1b", 0.6912, 0.5, 0.6308], ["Ag", "1b", 0.6823, 0.5, -0.0166], ["Ag", "1b", 0.8829, 0.5, 0.2758], ["Au", "1a", 0.4321, 0, 0.5115], ["Au", "1b", 0.3219, 0.5, 0.0238]], "relaxed_in": "r²SCAN", "starting_structure": "a calculated one from the Alexandria database"}, "values": {"sites": {"Ca1": {"Vzz_1e21_V_per_m2": 1.53, "asymmetry": 0.56, "isotope": "43Ca", "quadrupole_coupling_size_MHz": 1.51, "highest_NQR_line_MHz": 0.313}, "Ca2": {"Vzz_1e21_V_per_m2": 0.86, "asymmetry": 0.29, "isotope": "43Ca", "quadrupole_coupling_size_MHz": 0.849, "highest_NQR_line_MHz": 0.18}, "Ca3": {"Vzz_1e21_V_per_m2": 2.0, "asymmetry": 0.75, "isotope": "43Ca", "quadrupole_coupling_size_MHz": 1.97, "highest_NQR_line_MHz": 0.398}, "Ca4": {"Vzz_1e21_V_per_m2": 0.2, "asymmetry": 0.4, "isotope": "43Ca", "quadrupole_coupling_size_MHz": 0.197, "highest_NQR_line_MHz": 0.042}, "Ca5": {"Vzz_1e21_V_per_m2": 1.18, "asymmetry": 0.33, "isotope": "43Ca", "quadrupole_coupling_size_MHz": 1.17, "highest_NQR_line_MHz": 0.248}, "Ca6": {"Vzz_1e21_V_per_m2": 1.12, "asymmetry": 0.73, "isotope": "43Ca", "quadrupole_coupling_size_MHz": 1.1, "highest_NQR_line_MHz": 0.223}, "Ag1": {"Vzz_1e21_V_per_m2": 4.57, "asymmetry": 0.84}, "Ag2": {"Vzz_1e21_V_per_m2": -8.29, "asymmetry": 0.22}, "Au1": {"Vzz_1e21_V_per_m2": -12.5, "asymmetry": 0.7, "Vzz_axis": "at 86° to its shortest bond (to Ca)", "isotope": "197Au", "quadrupole_coupling_size_MHz": 165, "highest_NQR_line_MHz": 89.0}, "Au2": {"Vzz_1e21_V_per_m2": 15.4, "asymmetry": 0.99, "isotope": "197Au", "quadrupole_coupling_size_MHz": 204, "highest_NQR_line_MHz": 117}}}, "ground_state": {"method": "r²SCAN", "program": "dft", "energy_above_hull_meV_per_atom": 100, "magnetic_order": "none"}, "notes_on_the_results": {"notes": ["By Löwdin's projections in the DFT code, Au1's d orbitals hold 9.67 electrons, and dxy + dx²−y² − (dxz + dyz)/2 − dz² is −0.01, with z along the axis of Vzz; Au2's d orbitals hold 9.71 electrons, and dxy + dx²−y² − (dxz + dyz)/2 − dz² is +0.02, with z along the axis of Vzz. These counts move charge from anions to cations, so they compare only between sites with like neighbours, and to about 0.03 electron. A positive imbalance makes Vzz more positive, but uneven p orbitals, which aren't counted, often outweigh it.", "The gradient at Au1 and Au2 is less sure than the known error says. Those of linear gold(I) were 11 to 38% too small, and those of square-planar gold(III) up to 1.9 mm/s off, most of all where the measured one is near zero.", "At Ca1, Ca2, Ca3, Ca4, Ca5, Ca6, Ag1 and Ag2, a coarser mesh of k-points may change the gradient by up to a quarter, or by 0.04 × 10²¹ V/m² where it is small.", "Where the asymmetry is near 1, Vzz's sign and axis say little.", "The remaining notes are on the crystal's structure and ground state.", "The crystal's relaxation moved far from the starting structure."]}, "run_times": {"this_property": ["r²SCAN single point with electric field gradients (10 atoms, 1,344 k-points): 56 s on 16 vCPUs (Intel Xeon).", "r²SCAN single point with electric field gradients on a coarser k-mesh as a check (10 atoms, 616 k-points): 2.1 min on 4 vCPUs (Intel Xeon).", "r²SCAN single point (10 atoms, 320 k-points): 45 s on 16 vCPUs (Intel Xeon).", "Together these used 35 vCPU-minutes."]}}